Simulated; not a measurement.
{"formula": "FeOF", "space_group": "Pmn2_1", "property": "Bader charges", "method": {"name": "r²SCAN+U (U = 2.5 eV on Fe), with Bader's analysis of the density", "program": "our DFT code", "known_error": "In our tests on over 100 crystals, our DFT code's and VASP's mean charges of an element differed by 0.01 e in the median, and by about 0.3 e at most, in perchlorates, where our DFT code's match a calculation with all the electrons."}, "notes": ["A Bader charge is not an oxidation state: in a salt it's usually smaller, and in an alloy it also counts how the atoms share the space.", "Our own script averages the atoms' charges, and gives any maximum of the density on a bond between two like atoms of a non-metal or metalloid to those atoms.", "The remaining notes are on the crystal's structure and ground state.", "A non-collinear magnetic order, of which none was calculated, may be lower.", "In our tests on oxides, the gap in r²SCAN with a U missed measured ones by 0.5 eV on average, and was about as often too wide as too narrow.", "r²SCAN+U can choose the wrong magnetic order, or give one to a crystal that really has none."], "structure": {"cell": {"a": 3.044, "b": 4.641, "c": 4.695}, "sites": [["Fe", "2a", 0, 0.2078, 0], ["O", "2a", 0, 0.9474, 0.3061], ["F", "2a", 0, 0.5494, 0.7]], "relaxed_in": "r²SCAN+U (U = 2.5 eV on Fe)", "starting_structure": "a calculated one from the Materials Project"}, "values": {"mean_charges_e": {"Fe": 1.99, "O": -1.19, "F": -0.79}, "mean_basin_volumes_Å3": {"Fe": 7.7, "O": 12.9, "F": 12.6}}, "ground_state": {"method": "r²SCAN+U", "program": "our DFT code", "energy_above_hull_meV_per_atom": 7, "magnetic_order": "antiferromagnetic"}, "run_times": {"this_property": ["Our DFT code, r²SCAN+U single point with Bader charges (6 atoms, 540 k-points, spin-polarised): 60 s on 4 vCPUs (AMD EPYC)."]}}